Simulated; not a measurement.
{"formula": "CsRbSnSe3", "space_group": "C2/m", "property": "electric field gradients and quadrupole couplings", "method": {"name": "r²SCAN+rVV10", "program": "dft", "known_error": "In our tests on 74 crystals, 83 quadrupole couplings of various elements lay typically 10% from the measured ones, and within 25% four times in five, though small ones can be far off."}, "notes": ["The gradients are for atoms at rest. Vzz is the tensor's principal value of largest size. A coupling is the size of eQVzz/h, for the isotope's tabulated quadrupole moment Q (Stone, IAEA, INDC(NDS)-0833, 2021). A site's number counts its element's sites in the structure's order.", "Spin–orbit coupling is left out, which can move the gradients at and beside Sn. In our tests it moved some heavy elements' by next to nothing, and Bi's in Bi₂Se₃ by over half.", "The remaining notes are on the crystal's structure and ground state.", "The gap in r²SCAN+rVV10 is typically 20 to 30% too narrow, by our tests."], "caution": "Some of these results are doubtful; see the notes after them.", "structure": {"cell": {"a": 14.477, "b": 7.343, "c": 10.435, "beta": 125.81}, "sites": [["Cs", "4i", 0.1926, 0, 0.822], ["Rb", "4i", 0.4141, 0, 0.6333], ["Sn", "4i", 0.1264, 0, 0.1948], ["Se", "4g", 0, 0.2618, 0], ["Se", "4i", 0.119, 0, 0.4251], ["Se", "4i", 0.3145, 0, 0.2417]], "relaxed_in": "r²SCAN+rVV10", "starting_structure": "a calculated one from the Open Quantum Materials Database"}, "values": {"sites": {"Cs": {"Vzz_1e21_V_per_m2": 5.69, "asymmetry": 0.1, "isotope": "133Cs", "quadrupole_coupling_size_MHz": 0.472, "highest_NQR_line_MHz": 0.101}, "Rb": {"Vzz_1e21_V_per_m2": 1.58, "asymmetry": 0.87, "Vzz_axis": "at 48° to its shortest bond (to Se)", "isotope": "87Rb", "quadrupole_coupling_size_MHz": 5.1, "highest_NQR_line_MHz": 2.85}, "Sn": {"Vzz_1e21_V_per_m2": -12.9, "asymmetry": 0.82}, "Se1": {"Vzz_1e21_V_per_m2": -29.6, "asymmetry": 0.38}, "Se2": {"Vzz_1e21_V_per_m2": 38.5, "asymmetry": 0.12}, "Se3": {"Vzz_1e21_V_per_m2": 37.4, "asymmetry": 0.1}}}, "ground_state": {"method": "r²SCAN+rVV10", "program": "dft", "energy_above_hull_meV_per_atom": 0, "magnetic_order": "none"}, "notes_on_the_results": {"notes": ["Where the asymmetry is near 1, Vzz's sign and axis say little.", "The remaining notes are on the crystal's structure and ground state.", "The crystal's relaxation began in space group P-1 with 12 atoms in the primitive cell, and ended within 0.03 Å of the higher symmetry of space group C2/m."]}, "run_times": {"this_property": ["r²SCAN+rVV10 single point with electric field gradients (12 atoms, 90 k-points): 30 s on 16 vCPUs (Intel Xeon)."]}}